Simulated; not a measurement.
{"formula": "Fr2MoI6", "space_group": "Fm-3m", "property": "electric field gradients and quadrupole couplings", "method": {"name": "r²SCAN+U+rVV10 (U = 2.7 eV on Mo)", "program": "dft", "known_error": "In our tests on 74 crystals, none a known magnet or with a U, 83 quadrupole couplings lay typically 10% from the measured ones, but small ones can be far off, and in four salts with nearly degenerate d orbitals Fe's Mössbauer splittings were mostly 1.6 to 3 times too large."}, "notes": ["The gradients are for atoms at rest. Vzz is the tensor's principal value of largest size. A coupling is the size of eQVzz/h, for the isotope's tabulated quadrupole moment Q (Stone, IAEA, INDC(NDS)-0833, 2021).", "Spin–orbit coupling is left out, which can move the gradients at and beside I. In our tests it moved some heavy elements' by next to nothing, and Bi's in Bi₂Se₃ by over half.", "We haven't compared a gradient at Fr with measurement, so the known error doesn't cover it.", "The gradients are those of the magnetic state, whose order, uneven filling of the orbitals or slight distortion can give a site a gradient or an asymmetry that the structure's symmetry forbids. Where it makes a site's atoms differ, the largest is given. An NQR line leaves out the hyperfine field of that order, which would split it.", "The remaining notes are on the crystal's structure and ground state.", "Nearly all the compounds of Fr from which the hull is built are copies of like elements' compounds, so a missing competing phase is likelier than usual.", "r²SCAN+U+rVV10 can choose the wrong magnetic order, or give one to a crystal that really has none."], "caution": "Some of these results are doubtful; see the notes after them.", "structure": {"cell": {"a": 11.504}, "sites": [["Fr", "8c", 0.25, 0.25, 0.25], ["Mo", "4a", 0, 0, 0], ["I", "24e", 0.2458, 0, 0]], "relaxed_in": "r²SCAN+U+rVV10 (U = 2.7 eV on Mo)", "starting_structure": "a guess, made by putting other elements into another crystal's structure, with its cell estimated from like compounds, by learned potentials and a fit to DFT's volumes"}, "values": {"sites": {"Fr": {"Vzz_1e21_V_per_m2": 0.01}, "Mo": {"Vzz_1e21_V_per_m2": null}, "I": {"Vzz_1e21_V_per_m2": 23.6, "asymmetry": 0.0, "Vzz_axis": "along ⟨100⟩ (towards a neighbouring Mo)", "isotope": "127I", "quadrupole_coupling_size_MHz": 393, "highest_NQR_line_MHz": 118}}}, "ground_state": {"method": "r²SCAN+U+rVV10", "program": "dft", "energy_above_hull_meV_per_atom": 50, "magnetic_order": "antiferromagnetic"}, "notes_on_the_results": {"notes": ["In 10²¹ V/m², Vzz comes out as −0.07 (asymmetry 0.00) at Mo. That isn't given as a value, since it changes much with the k-points.", "Among the atoms of I, Vzz lies along 3 different directions.", "By Löwdin's projections, I's p orbital along the axis of Vzz holds 1.66 electrons, and the two across it 1.86 each on average. These counts move charge from anions to cations, so they compare only between sites with like neighbours, and to about 0.03 electron. In our tests an imbalance of under 0.2 electron followed the gradient poorly.", "At Fr, a coarser mesh of k-points may change the gradient by up to a quarter, or by 0.04 × 10²¹ V/m² where it is small.", "At Fr the asymmetry comes out as 0.00. Only Vzz is given as a value, and it shows only that the gradient is near zero, since in a metal so small a one may be mostly the k-mesh's noise.", "The remaining notes are on the crystal's structure and ground state.", "The electrons with a U may settle in several states, and this is the lowest that a search found in this cell.", "The crystal comes out as a metal with its U, which suits insulators: a U favours moments, and an order of charges or orbitals that would open a gap can be missed.", "Spin–orbit coupling takes the ground state's density of states at the Fermi level from 1.26 to 0.83 per eV per atom. So large a change may come from a sharp peak, and is then unreliable."]}, "run_times": {"this_property": ["r²SCAN+U+rVV10 single point with electric field gradients, 2 runs (18 atoms, spin-polarised): 98 s (108 k-points) and 2.4 min (256 k-points) on 16 vCPUs (Intel Xeon).", "r²SCAN+U+rVV10 single point (18 atoms, 108 k-points, spin-polarised): 59 s on 16 vCPUs (AMD EPYC).", "Together these used 79 vCPU-minutes."]}}